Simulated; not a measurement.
{"formula": "In", "space_group": "I4/mmm", "property": "the elastic constants, and the bulk, shear and Young's moduli", "method": {"name": "small strains, starting from the crystal as relaxed in PBEsol", "program": "our DFT code", "run_in": "PBEsol", "as_run": ["Our DFT code strained the relaxed crystal, in PBEsol."], "in_general": "The cell is strained slightly along each independent direction, its atoms are relaxed, and the elastic constants are read from the stresses, in the ground state's own method and magnetic order. The moduli are Hill's means for a dense polycrystal at 0 K. They say how a perfect crystal gives at first, and nothing of when it yields or breaks. Our DFT code, VASP or ABINIT gives the forces and stresses, and our own scripts fit the constants to them. Outside our DFT code they also relax the atoms, and they correct VASP's stress for its cutoff."}, "notes": ["Our DFT code strained the relaxed crystal, in PBEsol."], "structure": {"cell": {"a": 3.179, "c": 5.061}, "sites": [["In", "2a", 0, 0, 0]], "relaxed_in": "PBEsol", "starting_structure": "a measured one from the Crystallography Open Database"}, "values": {"bulk_modulus_in_GPa": 45, "shear_modulus_in_GPa": 8, "Young's_modulus_in_GPa": 24}, "notes_on_the_results": {"notes": ["Elastic constants in GPa (atoms relaxed under strains of about 2%, x along a and y in the plane of a and b): C₁₁ = 69.0, C₁₂ = 28.2, C₁₃ = 39.5, C₃₃ = 52.7, C₄₄ = 6.1, C₆₆ = 6.7.", "A polycrystal, by Hill's mean: bulk modulus 45.0 GPa, shear modulus 8.4 GPa, Young's modulus 23.8 GPa, Poisson's ratio 0.41."]}, "run_times": {"this_calculation": ["Our DFT code, PBEsol relaxation in a fixed cell for the elastic constants, 2 runs (1 atom, 26×26×26 k-mesh, 1 step): 5 to 15 s each on 16 vCPUs (Intel Xeon).", "Our DFT code, PBEsol relaxation in a fixed cell for the elastic constants, 2 runs (1 atom, 26×26×26 k-mesh, 1 step): 13 to 23 s each on 4 vCPUs (Intel Xeon).", "Together these used 7.7 vCPU-minutes."]}}